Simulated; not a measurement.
{"formula": "Ni3Pt2", "space_group": "Pm", "property": "electric field gradients and quadrupole couplings", "method": {"name": "r²SCAN", "program": "our DFT code", "known_error": "These runs use our DFT code's usual PAW data, as the ground state did."}, "notes": ["The gradients are for atoms at rest. Vzz is the tensor's principal value of largest size. A coupling is the size of eQVzz/h, for the isotope's tabulated quadrupole moment Q (Stone, IAEA, INDC(NDS)-0833, 2021). A site's number counts its element's sites in the structure's order.", "Spin–orbit coupling is left out, which can move the gradients at and beside Pt. In our tests it moved some heavy elements' by next to nothing, and Bi's in Bi₂Se₃ by over half.", "The gradients are those of the magnetic state, whose order, uneven filling of the orbitals or slight distortion can give a site a gradient or an asymmetry that the structure's symmetry forbids. Where it makes a site's atoms differ, the largest is given. An NQR line leaves out the hyperfine field of that order, which would split it.", "The remaining notes are on the crystal's structure and ground state.", "r²SCAN can give a metal moments that are too large, or that the real one lacks, and can choose the wrong order."], "caution": "Some of these results are doubtful; see the notes after them.", "structure": {"cell": {"a": 6.352, "b": 2.677, "c": 7.752, "beta": 104.13}, "sites": [["Ni", "1a", 0, 0, 0], ["Ni", "1a", 0.1817, 0, 0.6006], ["Ni", "1a", 0.3744, 0, 0.1835], ["Ni", "1a", 0.5627, 0, 0.7862], ["Ni", "1b", 0.0916, 0.5, 0.2758], ["Ni", "1b", 0.2815, 0.5, 0.8949], ["Pt", "1a", 0.7987, 0, 0.3882], ["Pt", "1b", 0.4622, 0.5, 0.4903], ["Pt", "1b", 0.6766, 0.5, 0.0732], ["Pt", "1b", 0.8905, 0.5, 0.7105]], "relaxed_in": "r²SCAN", "starting_structure": "a calculated one from the Alexandria database"}, "values": {"sites": {"Ni1": {"Vzz_1e21_V_per_m2": 1.57, "asymmetry": 0.71, "isotope": "61Ni", "quadrupole_coupling_size_MHz": 6.13, "highest_NQR_line_MHz": 3.32}, "Ni2": {"Vzz_1e21_V_per_m2": 1.21, "asymmetry": 0.81, "isotope": "61Ni", "quadrupole_coupling_size_MHz": 4.72, "highest_NQR_line_MHz": 2.6}, "Ni3": {"Vzz_1e21_V_per_m2": 1.4, "asymmetry": 0.05, "isotope": "61Ni", "quadrupole_coupling_size_MHz": 5.48, "highest_NQR_line_MHz": 2.74}, "Ni4": {"Vzz_1e21_V_per_m2": 1.74, "asymmetry": 0.03, "isotope": "61Ni", "quadrupole_coupling_size_MHz": 6.8, "highest_NQR_line_MHz": 3.4}, "Ni5": {"Vzz_1e21_V_per_m2": -1.13, "asymmetry": 0.07, "isotope": "61Ni", "quadrupole_coupling_size_MHz": 4.42, "highest_NQR_line_MHz": 2.21}, "Ni6": {"Vzz_1e21_V_per_m2": 2.36, "asymmetry": 0.61, "isotope": "61Ni", "quadrupole_coupling_size_MHz": 9.23, "highest_NQR_line_MHz": 4.9}, "Pt1": {"Vzz_1e21_V_per_m2": -4.64, "asymmetry": 0.79, "Vzz_axis": "along b (towards a neighbouring Pt)"}, "Pt2": {"Vzz_1e21_V_per_m2": -6.32, "asymmetry": 0.18, "Vzz_axis": "along b (towards a neighbouring Pt)"}, "Pt3": {"Vzz_1e21_V_per_m2": 6.54, "asymmetry": 0.46, "Vzz_axis": "at 71° to its shortest bond (to Ni)"}, "Pt4": {"Vzz_1e21_V_per_m2": 5.96, "asymmetry": 0.98}}}, "ground_state": {"method": "r²SCAN", "program": "our DFT code", "energy_above_hull_meV_per_atom": 35, "magnetic_order": "ferromagnetic"}, "notes_on_the_results": {"notes": ["At Pt1, a coarser mesh of k-points changes the gradient by 6%.", "By Löwdin's projections in our DFT code, Pt2's d orbitals hold 9.05 electrons, and dxy + dx²−y² − (dxz + dyz)/2 − dz² is +0.05, with z along the axis of Vzz; Pt3's d orbitals hold 9.04 electrons, and dxy + dx²−y² − (dxz + dyz)/2 − dz² is −0.09, with z along the axis of Vzz; Pt4's d orbitals hold 9.05 electrons, and dxy + dx²−y² − (dxz + dyz)/2 − dz² is −0.06, with z along the axis of Vzz. These counts move charge from anions to cations, so they compare only between sites with like neighbours, and to about 0.03 electron. A positive imbalance makes Vzz more positive, but uneven p orbitals, which aren't counted, often outweigh it.", "The gradient at Pt1, Pt2, Pt3 and Pt4 is what is left of large parts that cancel.", "The gradient at Ni1, Ni2, Ni3, Ni4, Ni5 and Ni6 is less sure than the known error says. In our repeats of gradients over 0.3 × 10²¹ V/m² that passed our other checks, our DFT code's and VASP's sizes differed by over a quarter at 17 of 48 sites of Ni, against 4% of the sites of most other elements.", "At Ni1, Ni2, Ni3, Ni4, Ni5 and Ni6, a coarser mesh of k-points may change the gradient by up to a quarter, or by 0.04 × 10²¹ V/m² where it is small.", "We haven't compared a gradient at Pt1, Pt2, Pt3 and Pt4 with measurement, so the known error doesn't cover it.", "Where the asymmetry is near 1, Vzz's sign and axis say little."]}, "run_times": {"this_property": ["Our DFT code, r²SCAN single point with electric field gradients (10 atoms, 2,970 k-points, spin-polarised): 12 min on 16 vCPUs (Intel Xeon).", "Our DFT code, r²SCAN single point with electric field gradients on a coarser k-mesh as a check (10 atoms, 1,512 k-points, spin-polarised): 5.8 min on 16 vCPUs (Intel Xeon).", "Our DFT code, r²SCAN single point (10 atoms, 728 k-points, spin-polarised): 3.4 min on 16 vCPUs (AMD EPYC).", "Together these used 5.6 vCPU-hours."]}}